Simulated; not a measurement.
{"formula": "Hf3Au2In3", "space_group": "P-62m", "property": "Mössbauer parameters", "of": {"nucleus": "197Au"}, "method": {"name": "r²SCAN", "program": "dft", "known_error": "Those of linear gold(I) were 11 to 38% too small, and those of square-planar gold(III) up to 1.9 mm/s off, most of all where the measured one is near zero."}, "notes": ["Spin–orbit coupling is left out, which can move the gradients at and beside Hf, Au and In. In our tests it moved some heavy elements' by next to nothing, and Bi's in Bi₂Se₃ by over half.", "The line was fitted to shifts from −1.47 to +2.45 mm/s, so one outside that range may be further off."], "structure": {"cell": {"a": 7.734, "c": 3.203}, "sites": [["Hf", "3f", 0.398, 0, 0], ["Au", "2d", "1/3", "2/3", 0.5], ["In", "3g", 0.7662, 0, 0.5]], "relaxed_in": "r²SCAN", "starting_structure": "a calculated one from the Alexandria database"}, "values": {"sites": {"Au": {"isomer_shift_mm_per_s": null, "quadrupole_splitting_mm_per_s": 0.19, "Vzz_1e21_V_per_m2": 1.79, "asymmetry": 0, "Vzz_axis": "along c"}}}, "ground_state": {"method": "r²SCAN", "program": "dft", "energy_above_hull_meV_per_atom": 62, "magnetic_order": "none"}, "notes_on_the_results": {"notes": ["The parameters are for atoms at rest. Velocities are for the γ ray of 77.3 keV. The splitting has the sign of eQVzz, for the ground level's tabulated quadrupole moment Q of +547 mb (Stone, IAEA, INDC(NDS)-0833, 2021).", "At Au the isomer shift comes out as +5.52 mm/s.", "By Löwdin's projections in the DFT code, Au's d orbitals hold 9.48 electrons, and dxy + dx²−y² − (dxz + dyz)/2 − dz² is −0.06, with z along the axis of Vzz. These counts move charge from anions to cations, so they compare only between sites with like neighbours, and to about 0.03 electron. A positive imbalance makes Vzz more positive, but uneven p orbitals, which aren't counted, often outweigh it.", "The isomer shift is against a source in Pt, from the density at the nucleus by a straight line that is fitted to the measured shifts of 12 sites. It misses those by nearly a fifth of their range, so the shift isn't given as a value."]}, "run_times": {"this_property": ["r²SCAN single point with electric field gradients (8 atoms, 3,025 k-points): 4.3 min on 4 vCPUs (Intel Xeon).", "r²SCAN single point with electric field gradients on a coarser k-mesh as a check (8 atoms, 1,620 k-points): 42 s on 4 vCPUs (Intel Xeon).", "r²SCAN single point (8 atoms, 784 k-points): 42 s on 4 vCPUs (AMD EPYC).", "Together these used 23 vCPU-minutes."]}}